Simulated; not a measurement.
{"formula": "Ba2CeTa2N6", "space_group": "I4/mmm", "property": "refractive index and optical absorption", "method": {"name": "r²SCAN by independent particles, moved to HSE06's gap, without excitons, local fields, phonons or spin–orbit coupling", "program": "dft", "known_error": "In our tests on 54 crystals with direct gaps over 1.2 eV, it missed the refractive index measured below the gap by 3% on average, while Abbe numbers were about a quarter too high, and absorption near the edge was often only half the measured."}, "notes": ["r²SCAN misplaces the f levels of Ce, so the transitions from or to them are unreliable.", "The onsets share the error of HSE06's gap. In our three tests on gaps that end in an empty f level, HSE06 without spin–orbit coupling lay 0 to 1.1 eV above the measured optical gap.", "Coordinates of k are in the reciprocal axes of the conventional cell.", "The remaining notes are on the crystal's structure and ground state.", "The gap in r²SCAN is typically 20 to 30% too narrow, by our tests."], "structure": {"cell": {"a": 4.046, "c": 21.379}, "sites": [["Ba", "4e", 0, 0, 0.1837], ["Ce", "2a", 0, 0, 0], ["Ta", "4e", 0, 0, 0.407], ["N", "4e", 0, 0, 0.3195], ["N", "8g", 0, 0.5, 0.0693]], "relaxed_in": "r²SCAN", "starting_structure": "a calculated one, made by putting other elements into a structure from the Materials Project or the Crystallography Open Database and relaxing it with the learned potential PET-OMat"}, "values": {"refractive_index_at_long_wavelengths": 2.89, "electronic_permittivity": 8.33, "refractive_index_at_589_nm": 3.58, "refractive_index_at_589_nm_by_polarisation": {"across c": 3.74, "along c": 3.26}, "birefringence_at_long_wavelengths": 0.132, "birefringence_at_589_nm": 0.472, "abbe_number": null, "onset_of_direct_absorption_at_1_per_μm_eV": 1.92, "onset_above_band_gap_eV": 0.29, "onset_of_direct_absorption_at_10_per_μm_eV": 2.12, "direct_absorption_at_589_nm_per_μm": 10, "efficiency_of_an_ideal_solar_cell_0.5_μm_thick_by_direct_absorption_percent": 19.9}, "ground_state": {"method": "r²SCAN", "program": "dft", "energy_above_hull_meV_per_atom": 0, "magnetic_order": "none"}, "notes_on_the_results": {"notes": ["Every transition is moved up by 0.60 eV, which makes the least direct gap 1.92 eV, as in HSE06. The band gap in HSE06 is 1.63 eV, and without phonons nothing is absorbed between the two.", "The transition across r²SCAN's least direct gap, at a point near k = (0.35, 0.35, 0.42), is weak: its Kane energy 2|p|²/m is 0.03 eV, as a mean over polarisations (0.05 across c and 0.00 along c). The first transition at that point whose mean Kane energy is 1 eV or more lies 2.94 eV higher.", "Some polarisation reaches 1 per μm at 1.92 eV, and at 2.16 eV all of them do, a spread of 0.24 eV. By axis, it is first reached at 1.92 eV across c and 2.16 eV along c.", "Up to 9 eV, the mean ε₂, smoothed by 0.1 eV, has peaks of 9.4 at 2.5 eV, 6.8 at 3.7 eV and 7.7 at 6.3 eV.", "Light of 589 nm lies above the direct gap, so the index there is the real part of a complex one, which we haven't tested and which can change fast with the wavelength. The mean index doesn't rise from 656 nm to 486, where it is 3.51 and 3.47, so it has no Abbe number.", "Sunlight (AM1.5G) offers 24.7 mA/cm² above the band gap of 1.63 eV, of which a film 500 nm thick on a mirror, with no reflection at its front, absorbs 16.4 by direct transitions. With only the radiative loss of a perfect absorber with that gap, a film's efficiency would be 19.9%."]}, "run_times": {"this_property": ["HSE06 single point with band energies (11 atoms, 147 k-points, bands at 8 k-points): 5.1 min on 16 vCPUs (Intel Xeon).", "r²SCAN single point with independent-particle optics (11 atoms, 100 k-points, 50-point k-mesh for the optics, 113 bands, k·p interpolation between the k-points): 49 s on 4 vCPUs (Intel Xeon).", "r²SCAN single point with independent-particle optics (11 atoms, 100 k-points, 1 k-point for the optics, 48 empty bands): 23 s on 4 vCPUs (Intel Xeon).", "Together these used 86 vCPU-minutes."]}}